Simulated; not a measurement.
{"formula": "BeGeAs2", "space_group": "I-42d", "property": "electronic permittivity and Born charges", "method": {"name": "HSE06 perturbation theory, with the ions held, on the structure from r²SCAN", "program": "dft", "known_error": "In our tests of HSE06 on 19 crystals without moments, the electronic permittivity was typically 2% from the measured one, and at worst 35% too low."}, "notes": ["The structure's stability wasn't tested in HSE06."], "caution": "Some of these results are doubtful; see the notes after them.", "structure": {"cell": {"a": 5.399, "c": 10.85}, "sites": [["Be", "4a", 0, 0, 0], ["Ge", "4b", 0, 0, 0.5], ["As", "8d", 0.2217, 0.25, 0.125]], "relaxed_in": "r²SCAN", "starting_structure": "a calculated one from the Materials Project"}, "values": {"electronic_permittivity": null, "refractive_index": null, "principal_refractive_indices": null, "birefringence": null, "reflectance_below_the_gap": null, "electronic_polarisability_Å3_per_formula_unit": null, "electronic_permittivity_tensor": null, "born_charges_e": null}, "ground_state": {"method": "r²SCAN", "program": "dft", "energy_above_hull_meV_per_atom": 0, "magnetic_order": "none"}, "notes_on_the_results": {"notes": ["The numbers that follow are only as calculated, and are too unsure to count as results. The response to a field didn't converge with the k-points of our usual mesh, and a run on a finer one gave no result.", "Electronic permittivity ε∞, with the ions held: 10.09 in the plane of a and b and 10.07 along c, with a mean of 10.09. Well below the gap and above the vibrations, the mean gives a refractive index of 3.176, and the birefringence is 0.003, with the lower index for a field along c.", "Born charges in e, as means over directions: Be +0.95, Ge +1.72, As −1.34 (principal values −1.83, −1.19 and −0.99).", "Where the gap without exact exchange is narrow or closed, as it is here, HSE06's electronic permittivity can be far off.", "The remaining notes are on the crystal's structure and ground state.", "At its size, the gap in r²SCAN is typically 20 to 40% too narrow, by our tests, and can be under half the real one."]}, "run_times": {"this_property": ["HSE06 single point (8 atoms, 75 k-points): 21 s on 16 vCPUs (AMD EPYC).", "HSE06 DFPT permittivity and Born charges with their ground state (8 atoms, 75 k-points): 6.9 min on 16 vCPUs (AMD EPYC).", "r²SCAN DFPT permittivity and Born charges with their ground state (8 atoms, 75 k-points): 84 s on 4 vCPUs (AMD EPYC).", "r²SCAN DFPT permittivity and Born charges with their ground state (8 atoms, 147 k-points, 1,560-point k-mesh for the field's response in a reduced basis): 3.8 min on 16 vCPUs (AMD EPYC).", "HSE06 DFPT permittivity and Born charges with their ground state, unfinished (8 atoms, 245 k-points): 5.0 h on 16 vCPUs (AMD EPYC).", "Together these used 83 vCPU-hours."]}}